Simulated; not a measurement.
{"formula": "HfCuZn2", "space_group": "F-43m", "property": "orbital make-up of the electronic states", "method": {"name": "r²SCAN, with Löwdin's projections of the states", "program": "our DFT code", "known_error": "In our tests on 61 crystals, our DFT code and VASP agreed within 0.05 eV on a centre and 1 point on a share nine times in ten, but another choice of orbitals often changes a share by 10 to 60% of itself, and typically moves a centre by 0.1 eV, or by 0.3 for an early metal's d and 0.7 for a metal's p."}, "notes": ["Our DFT code projects the states on free atoms' orbitals, made orthogonal by Löwdin's method, and our own script averages over energy, so counts and shares are approximate.", "A shell's centre is the mean energy of the middle 80% of its filled states, over all its element's atoms, and its marks are the means around their 10% and 90% points. Its count includes its share of the bonds, so a formally empty shell has one too.", "In our tests against measurement (in arXiv:1505.05245 and arXiv:2007.11150), r²SCAN put the d states of Zn and Cd 1.6 to 3.2 eV too high.", "Energies are from the Fermi level, and states are counted down to −12 eV, or −17 for Hf 5d and Zn 3d. A shell may have gaps between its marks, so its centre is a mean and needn't be a level. Weight in a distant band can pull a mark far out, and the centre too.", "Densities of states are of both spins, and are converged to about 5%, except beside narrow peaks and in dips. Those at the Fermi level are averaged over about 0.1 eV, so beside a steep edge they take in its tail.", "The rest of the states lies in shells that aren't named, such as most elements' outer s, or in no orbital, as between the atoms. Most metals' empty p shells aren't projected on, so their neighbours' counts and shares take in part of that weight.", "These states are calculated without spin–orbit coupling, which would split Hf 5d."], "structure": {"cell": {"a": 6.201}, "sites": [["Hf", "4a", 0, 0, 0], ["Cu", "4c", 0.25, 0.25, 0.25], ["Zn", "4b", 0.5, 0.5, 0.5], ["Zn", "4d", 0.75, 0.75, 0.75]], "relaxed_in": "r²SCAN", "starting_structure": "a calculated one from the Open Quantum Materials Database"}, "values": {"filled_shells": {"Hf 5d": {"electrons_per_atom": 4.0, "centre_eV": -2.81, "lower_mark_eV": -6.6, "upper_mark_eV": -0.7}, "Cu 3d": {"electrons_per_atom": 9.7, "centre_eV": -3.83, "lower_mark_eV": -4.6, "upper_mark_eV": -3.0}, "Zn 3d": {"electrons_per_atom": 9.9, "centre_eV": -7.91, "lower_mark_eV": -8.3, "upper_mark_eV": -7.4}}, "states_at_the_fermi_level_per_eV_per_atom": 0.3, "mean_states_per_eV_per_atom_in_ranges_from_the_fermi_level": {"−1.5 to 0 eV": 0.32, "−0.3 to 0 eV": 0.27, "0 to 0.3 eV": 0.38, "0 to 1.5 eV": 0.36}, "shares_at_the_fermi_level_percent": {"Hf 5d": 58, "Cu 3d": 8, "Zn 3d": 2, "the rest": 33}, "states_at_the_fermi_level_per_eV_per_atom_of_its_element": {"Hf 5d": 0.7, "Cu 3d": 0.091, "Zn 3d": 0.012}}, "ground_state": {"method": "r²SCAN", "program": "our DFT code", "energy_above_hull_meV_per_atom": 69, "magnetic_order": "none"}, "notes_on_the_results": {"notes": ["Within 1.5 eV of the Fermi level the density of states, per eV and atom and averaged over about 0.1 eV, is highest (0.80) at the upper end of that range. Within 1.5 eV of the Fermi level it is lowest (0.18) at +0.60 eV."]}, "run_times": {"this_property": ["Our DFT code, r²SCAN single point with density of states (4 atoms, 10×10×10 k-mesh, 18×18×18 k-mesh for the density of states): 44 s on 4 vCPUs (Intel Xeon)."]}}